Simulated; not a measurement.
{"formula": "MnGa2AlS6", "space_group": "C2/c", "property": "lattice thermal conductivity", "of": {"temperature_K": 300}, "method": {"name": "the phonons' Boltzmann equation with three-phonon, four-phonon and isotope scattering but none by spins, and wave-like tunnelling between branches, on forces from r²SCAN", "program": "The DFT code, phono3py 4.13 and FourPhonon 1.3, with our own scripts for the force constants", "known_error": "In our test of r²SCAN near 300 K on 44 crystals that are bonded in three dimensions, it lay typically 13% above single crystals' measured values and 50% above polycrystals', and one in ten was off by a factor of 2. None of those was a metal or a magnet, or held hydrogen."}, "notes": ["The crystal is taken as perfectly ordered, and any mixing of its elements on one kind of site, as in a solid solution, would usually lower the conductivity, and greatly if their masses differ widely.", "The conductivity is a mean over directions, for the perfect lattice as it is at 0 K, whether or not that survives to this temperature.", "The forces are those of the antiferromagnetic state that was calculated, at 0 K. Heat that the spins carry is left out, and so is their scattering of phonons. That scattering would lower the lattice's part, above all where the spins are disordered. In our test at 300 K, MnF₂, MnO and MnTe, and NiO and Fe₂O₃ with a U, came out at 0.7 to 1.4 times their measured conductivities, but Cr₂O₃ at 3.4 times.", "The strongest bonds set the cubic forces' share, which says little of a loosely held atom.", "The carriers' medians are weighted by the heat that each mode carries, and that of the free path needn't be the product of the other two. These medians follow whichever modes still carry the heat, so more scattering can raise them.", "Branches are counted from the lowest at each wavevector.", "The phonons' mesh has 350 wavevectors, and a listed mode's share of the heat is that of all its equivalent wavevectors together. The modes nearest Γ also stand for the longer waves that the mesh misses, so their shares, and those of the lowest frequencies, depend on the mesh.", "Tunnelling between branches is in the conductivity, and is left out of the shares of the heat and of the medians.", "An element's sites are numbered in the order in which the structure lists them.", "The heat capacity and the diffusivity too are the vibrations' alone.", "Wavevectors q are in the reciprocal axes of the conventional cell.", "The remaining notes are on the crystal's structure and ground state.", "r²SCAN can choose the wrong magnetic order, or give one to a crystal that really has none."], "caution": "Some of these results are doubtful; see the notes after them.", "structure": {"cell": {"a": 11.513, "b": 10.565, "c": 6.351, "beta": 97.59}, "sites": [["Mn", "4e", 0, 0.0895, 0.25], ["Ga", "8f", 0.1827, 0.4074, 0.2937], ["Al", "4e", 0, 0.7428, 0.25], ["S", "8f", 0.1138, 0.0858, 0.6346], ["S", "8f", 0.1185, 0.2364, 0.098], ["S", "8f", 0.1281, 0.4089, 0.6247]], "relaxed_in": "r²SCAN", "starting_structure": "a calculated one from the Alexandria database"}, "values": {"conductivity_W_per_m_K": 4.7, "conductivity_by_axis_W_per_m_K": {"a": 4.3, "b": 4.6, "c": 5.1}, "isotopically_pure_conductivity_W_per_m_K": 4.7, "conductivity_in_100_nm_grains_W_per_m_K": 2.4, "conductivity_by_axis_within_one_100_nm_grain_W_per_m_K": {"a": 2.1, "b": 2.3, "c": 2.7}, "frequency_below_which_heat_is_carried_in_100_nm_grains_cm-1": {"50%": 56, "90%": 141}, "percent_of_heat_by_the_lowest_three_branches_in_100_nm_grains": 77, "lattice_thermal_diffusivity_mm2_per_s": 2.4, "isochoric_heat_capacity_MJ_per_m3_K": 1.92, "heat_carriers": {"median_free_path_nm": 120, "median_speed_km_per_s": 3.5, "median_lifetime_ps": 26, "percent_of_heat_capacity_that_carries_half_the_heat": 0.27}, "frequency_below_which_heat_is_carried_cm-1": {"50%": 45, "90%": 90}, "percent_of_heat_by_frequency_cm-1": {"0 to 40": 45, "40 to 60": 30, "60 to 80": 14, "80 to 100": 3, "100 to 120": 2, "120 to 140": 2, "over 140": 5}, "percent_of_heat_by_branch": {"1": 23, "2": 40, "3": 26, "4": 0, "5": 1, "6": 1, "7 to 60": 10}, "modes_that_carry_the_most_heat": [{"branch": 3, "at": "q = (0, 1/5, 0)", "equivalent_wavevectors": 2, "frequency_cm-1": 39, "speed_km_per_s": 6.0, "lifetime_ps": 69, "percent_of_heat": 6.1}, {"branch": 3, "at": "q = (1/5, 0, 0)", "equivalent_wavevectors": 2, "frequency_cm-1": 36, "speed_km_per_s": 5.9, "lifetime_ps": 63, "percent_of_heat": 4.9}, {"branch": 2, "at": "q = (1/5, 1/5, 0)", "equivalent_wavevectors": 4, "frequency_cm-1": 31, "speed_km_per_s": 3.6, "lifetime_ps": 74, "percent_of_heat": 4.1}, {"branch": 2, "at": "q = (0, 0, 1/7)", "equivalent_wavevectors": 2, "frequency_cm-1": 27, "speed_km_per_s": 3.7, "lifetime_ps": 92, "percent_of_heat": 3.8}, {"branch": 2, "at": "q = (0, 1/5, 0)", "equivalent_wavevectors": 2, "frequency_cm-1": 25, "speed_km_per_s": 3.9, "lifetime_ps": 98, "percent_of_heat": 3.7}, {"branch": 2, "at": "q = (1/5, 1/5, −1/7)", "equivalent_wavevectors": 4, "frequency_cm-1": 40, "speed_km_per_s": 3.7, "lifetime_ps": 55, "percent_of_heat": 3.2}, {"branch": 2, "at": "q = (0, 1/5, 1/7)", "equivalent_wavevectors": 4, "frequency_cm-1": 36, "speed_km_per_s": 3.9, "lifetime_ps": 45, "percent_of_heat": 3.2}, {"branch": 3, "at": "q = (1/5, 1/5, 0)", "equivalent_wavevectors": 4, "frequency_cm-1": 50, "speed_km_per_s": 5.7, "lifetime_ps": 22, "percent_of_heat": 3.1}], "heat_capacity_weighted_anharmonic_linewidth_percent_of_frequency": 2.8, "cubic_forces_at_classical_thermal_displacements_percent_of_harmonic": 18, "four_phonon_percent_of_heat_carrying_phonons_scattering": 11, "tunnelling_percent_of_conductivity": 7}, "ground_state": {"method": "r²SCAN", "program": "dft", "energy_above_hull_meV_per_atom": 66, "magnetic_order": "antiferromagnetic"}, "notes_on_the_results": {"notes": ["The force constants were fitted to the forces in 36 randomly displaced supercells, without the long-range forces of Born charges, which couldn't be calculated.", "The conductivity would be 17% higher without four-phonon scattering, and unchanged in the relaxation-time approximation.", "Our own correction for the longest sound waves, which phono3py's mesh samples poorly, gives 20% of the conductivity.", "The grains' walls are taken to scatter every phonon. The conductivity in grains includes 0.31 W/(m K) of tunnelling, which was calculated again with the walls' scattering added to the modes' widths. The values by axis within one grain include tunnelling.", "Tunnelling isn't calculated again for the mean values without four-phonon scattering and with one isotope of each element, but is held at 0.30 W/(m K).", "By the fitted force constants, the lowest optical mode at Γ is 84 cm⁻¹, with 51% of its kinetic energy on Ga and 32% on S (17% on S3 and 11% on S2); and the lowest mode of the waves that double the cell, at q = (1/2, 1/2, 0), is 56 cm⁻¹, moving the atoms mostly along c, with 50% of its kinetic energy on Ga and 41% on S (26% on S3 and 13% on S2). A mode can be low because its atoms are heavy, so these shares needn't show which atom is held most loosely.", "A separate calculation of its harmonic spectrum, by frozen waves, found no imaginary mode at its own wavevectors.", "The remaining notes are on the crystal's structure and ground state.", "Without a U, the gap in r²SCAN of a compound with moments on an open d shell can be several times too narrow."]}, "run_times": {"this_property": ["Drawing of randomly displaced supercells: 3 s on 4 vCPUs (AMD EPYC).", "r²SCAN single point, 38 runs (spin-polarised): from 61 s (120 atoms, 2×2×2 k-mesh) to 11 min (200 atoms, 2×2×2 k-mesh) on 16 vCPUs, summing to 2.8 h.", "r²SCAN single point, 2 runs (200 atoms, 18 k-points, spin-polarised): 4.6 to 8.5 min each on 32 vCPUs (Intel Xeon).", "PBEsol+U single point, 3 runs (40 atoms, spin-polarised): from 20 s (16 k-points) to 43 s (128 k-points) on 16 vCPUs, summing to 85 s.", "PBEsol+U search for the lowest filling of the orbitals (40 atoms, 4 k-points, spin-polarised, light settings): 1.9 min on 4 vCPUs (Intel Xeon).", "PBEsol+U relaxation (40 atoms, 54 k-points, spin-polarised, 14 steps): 94 s on 16 vCPUs (Intel Xeon).", "PBEsol+U single point with band energies (40 atoms, 128 k-points, bands at 123 k-points, spin-polarised): 2.8 min on 16 vCPUs (Intel Xeon).", "phono3py and FourPhonon, phonon Boltzmann transport with three-phonon scattering and randomly sampled four-phonon processes, after a fit of force constants to given forces (20 atoms, 350 three-phonon q-points): 5.5 min on 16 vCPUs (AMD EPYC).", "Together these used 55 vCPU-hours."]}}